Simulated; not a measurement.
{"material": "amorphous Y₀.₇Ca₀.₃O₁.₃₅ on GaN", "family": "amorphous insulators on GaN and silicon carbide", "design": {"channel": "GaN", "host": "Y", "guest": "Ca", "share": 0.3, "nitrogen": 0}, "what": "one periodic stack of amorphous Y₀.₇Ca₀.₃O₁.₃₅ and GaN(0001), with two interfaces", "formula": "Ca14Ga120Y32H18N120O71", "method": "Quenched from the melt with the learned potential PET-MAD, and partly relaxed in r²SCAN with the channel's inner planes held. The barriers use this stack's line-up, HSE06 edges for the channel, and dielectric-dependent PBE0 edges for the vibrating glass. The channel is two mirrored halves, whose backs are capped with hydrogen and face each other across a gap.", "check_against_measurements": {"summary": "Barriers for holes were compared with 18 photoemission values from three groups, mostly of simple oxides on GaN. A change of insulator within one group's values was 0.63 eV off, against 1.03 eV for predicting no change, but among the metal oxides alone it was hardly better than predicting no change. Barriers for electrons failed the same check (1.6 eV off, no better than no change), and oxynitrides, the interface's own dipole and the other properties are unchecked.", "properties": {"barrier for holes": {"bar": "missed, with an error in a change of 0.63 eV, where 0.5 was allowed and predicting no change gives 1.03", "least_change_taken_as_resolved": "0.65 eV"}}, "failed": {"barrier for electrons": "an error in a change of 1.63 eV, against a bar of 0.50 and 1.60 for predicting no change"}}, "known_limit": "Against 12 measured cases on GaN and SiC, ten of this method's conduction edges were within about 0.8 eV, as often high as low. MgO's was about 3 eV too low, and that of an oxide of Al and Ti 1.5 eV too high. So a change in the barrier for electrons between insulators was no better than predicting none.", "caveats": ["By our own rule, a cell is partly crystallised if its cations' strongest Bragg peak is over half a perfect crystal's. Glassy ones have 0.15 to 0.4 of it, and some lie between.", "The hybrid's gaps of these glasses can miss those of real films by about 2 eV either way. Silica's is 9.9 eV against a measured 8.9 (Afanas'ev and Stesmans, 2000), and MgO's barriers on GaN are 2.3 eV for holes and 0.1 for electrons, against a measured 1.2 and 2.8 (Supardan and colleagues, 2019)."], "quench_ps": 13.8, "partly_crystallised": false, "strongest_bragg_peak_of_the_cations": 0.374, "barriers_ev": {"electrons": 1.712, "holes": 0.67}, "r2scan_gap_at_one_k_point_ev": 2.295, "largest_force_left_ev_angstrom": 0.062, "structure_from_learned_potential": {"lattice_angstrom": [[9.567, 5.524, 0.0], [-9.567, 5.524, 0.0], [0.0, 0.0, 48.336]], "sites_fractional": [["Ga", 0.0016, 0.4988, 0.572], ["Ga", 0.1689, 0.8427, 0.5807], ["Ga", 0.9944, 0.9943, 0.5819], ["Ga", 0.18, 0.3408, 0.5823], ["Ga", 0.3286, 0.6649, 0.5827], ["Ga", 0.3338, 0.1696, 0.5732], ["Ga", 0.5135, 0.5087, 0.5838], ["Ga", 0.6638, 0.8366, 0.58], ["Ga", 0.5031, 0.0018, 0.5836], ["Ga", 0.6684, 0.3253, 0.5805], ["Ga", 0.8418, 0.6655, 0.5803], ["Ga", 0.841, 0.1672, 0.5811], ["N", 0.1655, 0.6714, 0.5669], ["N", 0.3394, 0.0042, 0.5672], ["N", 0.1634, 0.1644, 0.5675], ["N", 0.345, 0.5074, 0.5682], ["N", 0.4937, 0.833, 0.568], ["N", 0.5044, 0.3362, 0.5679], ["N", 0.6758, 0.6718, 0.5676], ["N", 0.834, 0.9998, 0.5667], ["N", 0.6702, 0.1615, 0.5671], ["N", 0.8318, 0.4952, 0.5662], ["N", 0.0022, 0.8348, 0.5665], ["N", 0.0099, 0.3356, 0.567], ["Ga", 0.1691, 0.6694, 0.526], ["Ga", 0.335, 0.9991, 0.5263], ["Ga", 0.1638, 0.1658, 0.5264], ["Ga", 0.3357, 0.5017, 0.5278], ["Ga", 0.4991, 0.8334, 0.5276], ["Ga", 0.5024, 0.3363, 0.5265], ["Ga", 0.6676, 0.6676, 0.5274], ["Ga", 0.8331, 0.9994, 0.5269], ["Ga", 0.6667, 0.1648, 0.5272], ["Ga", 0.8314, 0.4998, 0.5256], ["Ga", 0.0, 0.8339, 0.5267], ["Ga", 0.0009, 0.3309, 0.5261], ["N", 0.0, 0.5, 0.5135], ["N", 0.1667, 0.8333, 0.5135], ["N", 0.0, 0.0, 0.5135], ["N", 0.1667, 0.3333, 0.5135], ["N", 0.3333, 0.6667, 0.5135], ["N", 0.3333, 0.1667, 0.5135], ["N", 0.5, 0.5, 0.5135], ["N", 0.6667, 0.8333, 0.5135], ["N", 0.5, 0.0, 0.5135], ["N", 0.6667, 0.3333, 0.5135], ["N", 0.8333, 0.6667, 0.5135], ["N", 0.8333, 0.1667, 0.5135], ["Ga", 0.0, 0.5, 0.473], ["Ga", 0.1667, 0.8333, 0.473], ["Ga", 0.0, 0.0, 0.473], ["Ga", 0.1667, 0.3333, 0.473], ["Ga", 0.3333, 0.6667, 0.473], ["Ga", 0.3333, 0.1667, 0.473], ["Ga", 0.5, 0.5, 0.473], ["Ga", 0.6667, 0.8333, 0.473], ["Ga", 0.5, 0.0, 0.473], ["Ga", 0.6667, 0.3333, 0.473], ["Ga", 0.8333, 0.6667, 0.473], ["Ga", 0.8333, 0.1667, 0.473], ["N", 0.1667, 0.6667, 0.4598], ["N", 0.3333, 1.0, 0.4598], ["N", 0.1667, 0.1667, 0.4598], ["N", 0.3333, 0.5, 0.4598], ["N", 0.5, 0.8333, 0.4598], ["N", 0.5, 0.3333, 0.4598], ["N", 0.6667, 0.6667, 0.4598], ["N", 0.8333, 1.0, 0.4598], ["N", 0.6667, 0.1667, 0.4598], ["N", 0.8333, 0.5, 0.4598], ["N", 0.0, 0.8333, 0.4598], ["N", 1.0, 0.3333, 0.4598], ["Ga", 0.1667, 0.6667, 0.4193], ["Ga", 0.3333, 1.0, 0.4193], ["Ga", 0.1667, 0.1667, 0.4193], ["Ga", 0.3333, 0.5, 0.4193], ["Ga", 0.5, 0.8333, 0.4193], ["Ga", 0.5, 0.3333, 0.4193], ["Ga", 0.6667, 0.6667, 0.4193], ["Ga", 0.8333, 1.0, 0.4193], ["Ga", 0.6667, 0.1667, 0.4193], ["Ga", 0.8333, 0.5, 0.4193], ["Ga", 0.0, 0.8333, 0.4193], ["Ga", 1.0, 0.3333, 0.4193], ["N", 0.0, 0.5, 0.406], ["N", 0.1667, 0.8333, 0.406], ["N", 0.0, 0.0, 0.406], ["N", 0.1667, 0.3333, 0.406], ["N", 0.3333, 0.6667, 0.406], ["N", 0.3333, 0.1667, 0.406], ["N", 0.5, 0.5, 0.406], ["N", 0.6667, 0.8333, 0.406], ["N", 0.5, 0.0, 0.406], ["N", 0.6667, 0.3333, 0.406], ["N", 0.8333, 0.6667, 0.406], ["N", 0.8333, 0.1667, 0.406], ["Ga", 0.0, 0.5, 0.3655], ["Ga", 0.1667, 0.8333, 0.3655], ["Ga", 0.0, 0.0, 0.3655], ["Ga", 0.1667, 0.3333, 0.3655], ["Ga", 0.3333, 0.6667, 0.3655], ["Ga", 0.3333, 0.1667, 0.3655], ["Ga", 0.5, 0.5, 0.3655], ["Ga", 0.6667, 0.8333, 0.3655], ["Ga", 0.5, 0.0, 0.3655], ["Ga", 0.6667, 0.3333, 0.3655], ["Ga", 0.8333, 0.6667, 0.3655], ["Ga", 0.8333, 0.1667, 0.3655], ["N", 0.1667, 0.6667, 0.3523], ["N", 0.3333, 1.0, 0.3523], ["N", 0.1667, 0.1667, 0.3523], ["N", 0.3333, 0.5, 0.3523], ["N", 0.5, 0.8333, 0.3523], ["N", 0.5, 0.3333, 0.3523], ["N", 0.6667, 0.6667, 0.3523], ["N", 0.8333, 1.0, 0.3523], ["N", 0.6667, 0.1667, 0.3523], ["N", 0.8333, 0.5, 0.3523], ["N", 0.0, 0.8333, 0.3523], ["N", 1.0, 0.3333, 0.3523], ["H", 0.3333, 1.0, 0.3312], ["H", 0.1667, 0.1667, 0.3312], ["H", 0.3333, 0.5, 0.3312], ["H", 0.5, 0.8333, 0.3312], ["H", 0.6667, 0.6667, 0.3312], ["H", 0.6667, 0.1667, 0.3312], ["H", 0.8333, 0.5, 0.3312], ["H", 0.0, 0.8333, 0.3312], ["H", 1.0, 0.3333, 0.3312], ["Ga", 0.0038, 0.4939, 0.0001], ["Ga", 0.1645, 0.8305, 0.007], ["Ga", 0.0075, 0.0045, 0.9979], ["Ga", 0.1631, 0.3322, 0.9984], ["Ga", 0.3387, 0.669, 0.0014], ["Ga", 0.3393, 0.169, 0.0085], ["Ga", 0.4886, 0.49, 0.9971], ["Ga", 0.6731, 0.8293, 0.9967], ["Ga", 0.5042, 1.0, 0.9995], ["Ga", 0.677, 0.3412, 0.998], ["Ga", 0.8407, 0.6645, 0.9989], ["Ga", 0.8299, 0.1624, 0.999], ["N", 0.1694, 0.6665, 0.0139], ["N", 0.3342, 0.9978, 0.0139], ["N", 0.1712, 0.1691, 0.0133], ["N", 0.3294, 0.4971, 0.0134], ["N", 0.5094, 0.8353, 0.0129], ["N", 0.5072, 0.3351, 0.0134], ["N", 0.6652, 0.6578, 0.0105], ["N", 0.8371, 0.9965, 0.0119], ["N", 0.6663, 0.1697, 0.0129], ["N", 0.8411, 0.5016, 0.0137], ["N", 0.0015, 0.8372, 0.0139], ["N", 0.9974, 0.3256, 0.014], ["Ga", 0.1667, 0.6643, 0.0547], ["Ga", 0.3349, 0.9992, 0.0555], ["Ga", 0.1644, 0.1671, 0.0543], ["Ga", 0.3329, 0.4988, 0.0534], ["Ga", 0.5025, 0.8338, 0.0533], ["Ga", 0.5044, 0.3372, 0.0543], ["Ga", 0.6661, 0.6658, 0.0521], ["Ga", 0.833, 0.9993, 0.0526], ["Ga", 0.6676, 0.1681, 0.0531], ["Ga", 0.8344, 0.5003, 0.0536], ["Ga", 0.9978, 0.8337, 0.0544], ["Ga", 0.9993, 0.3318, 0.0536], ["N", 0.0, 0.5, 0.067], ["N", 0.1667, 0.8333, 0.067], ["N", 0.0, 0.0, 0.067], ["N", 0.1667, 0.3333, 0.067], ["N", 0.3333, 0.6667, 0.067], ["N", 0.3333, 0.1667, 0.067], ["N", 0.5, 0.5, 0.067], ["N", 0.6667, 0.8333, 0.067], ["N", 0.5, 0.0, 0.067], ["N", 0.6667, 0.3333, 0.067], ["N", 0.8333, 0.6667, 0.067], ["N", 0.8333, 0.1667, 0.067], ["Ga", 0.0, 0.5, 0.1075], ["Ga", 0.1667, 0.8333, 0.1075], ["Ga", 0.0, 0.0, 0.1075], ["Ga", 0.1667, 0.3333, 0.1075], ["Ga", 0.3333, 0.6667, 0.1075], ["Ga", 0.3333, 0.1667, 0.1075], ["Ga", 0.5, 0.5, 0.1075], ["Ga", 0.6667, 0.8333, 0.1075], ["Ga", 0.5, 0.0, 0.1075], ["Ga", 0.6667, 0.3333, 0.1075], ["Ga", 0.8333, 0.6667, 0.1075], ["Ga", 0.8333, 0.1667, 0.1075], ["N", 0.1667, 0.6667, 0.1207], ["N", 0.3333, 1.0, 0.1207], ["N", 0.1667, 0.1667, 0.1207], ["N", 0.3333, 0.5, 0.1207], ["N", 0.5, 0.8333, 0.1207], ["N", 0.5, 0.3333, 0.1207], ["N", 0.6667, 0.6667, 0.1207], ["N", 0.8333, 1.0, 0.1207], ["N", 0.6667, 0.1667, 0.1207], ["N", 0.8333, 0.5, 0.1207], ["N", 0.0, 0.8333, 0.1207], ["N", 1.0, 0.3333, 0.1207], ["Ga", 0.1667, 0.6667, 0.1612], ["Ga", 0.3333, 1.0, 0.1612], ["Ga", 0.1667, 0.1667, 0.1612], ["Ga", 0.3333, 0.5, 0.1612], ["Ga", 0.5, 0.8333, 0.1612], ["Ga", 0.5, 0.3333, 0.1612], ["Ga", 0.6667, 0.6667, 0.1612], ["Ga", 0.8333, 1.0, 0.1612], ["Ga", 0.6667, 0.1667, 0.1612], ["Ga", 0.8333, 0.5, 0.1612], ["Ga", 0.0, 0.8333, 0.1612], ["Ga", 1.0, 0.3333, 0.1612], ["N", 0.0, 0.5, 0.1744], ["N", 0.1667, 0.8333, 0.1744], ["N", 0.0, 0.0, 0.1744], ["N", 0.1667, 0.3333, 0.1744], ["N", 0.3333, 0.6667, 0.1744], ["N", 0.3333, 0.1667, 0.1744], ["N", 0.5, 0.5, 0.1744], ["N", 0.6667, 0.8333, 0.1744], ["N", 0.5, 0.0, 0.1744], ["N", 0.6667, 0.3333, 0.1744], ["N", 0.8333, 0.6667, 0.1744], ["N", 0.8333, 0.1667, 0.1744], ["Ga", 0.0, 0.5, 0.2149], ["Ga", 0.1667, 0.8333, 0.2149], ["Ga", 0.0, 0.0, 0.2149], ["Ga", 0.1667, 0.3333, 0.2149], ["Ga", 0.3333, 0.6667, 0.2149], ["Ga", 0.3333, 0.1667, 0.2149], ["Ga", 0.5, 0.5, 0.2149], ["Ga", 0.6667, 0.8333, 0.2149], ["Ga", 0.5, 0.0, 0.2149], ["Ga", 0.6667, 0.3333, 0.2149], ["Ga", 0.8333, 0.6667, 0.2149], ["Ga", 0.8333, 0.1667, 0.2149], ["N", 0.1667, 0.6667, 0.2282], ["N", 0.3333, 1.0, 0.2282], ["N", 0.1667, 0.1667, 0.2282], ["N", 0.3333, 0.5, 0.2282], ["N", 0.5, 0.8333, 0.2282], ["N", 0.5, 0.3333, 0.2282], ["N", 0.6667, 0.6667, 0.2282], ["N", 0.8333, 1.0, 0.2282], ["N", 0.6667, 0.1667, 0.2282], ["N", 0.8333, 0.5, 0.2282], ["N", 0.0, 0.8333, 0.2282], ["N", 1.0, 0.3333, 0.2282], ["H", 0.3333, 1.0, 0.2493], ["H", 0.1667, 0.1667, 0.2493], ["H", 0.3333, 0.5, 0.2493], ["H", 0.5, 0.8333, 0.2493], ["H", 0.6667, 0.6667, 0.2493], ["H", 0.6667, 0.1667, 0.2493], ["H", 0.8333, 0.5, 0.2493], ["H", 0.0, 0.8333, 0.2493], ["H", 1.0, 0.3333, 0.2493], ["O", 0.5141, 0.8011, 0.8109], ["Y", 0.7905, 0.7875, 0.6359], ["Y", 0.3003, 0.6406, 0.8117], ["Y", 0.0907, 0.6401, 0.7605], ["Y", 0.254, 0.1684, 0.7105], ["O", 0.2199, 0.3418, 0.6181], ["O", 0.0245, 0.9974, 0.713], ["O", 0.4671, 0.2433, 0.9218], ["Y", 0.3218, 0.4408, 0.8699], ["O", 0.6303, 0.9871, 0.6787], ["O", 0.5711, 0.5235, 0.6198], ["Y", 0.7286, 0.4714, 0.6452], ["O", 0.019, 0.7042, 0.8569], ["O", 0.8904, 0.4892, 0.7751], ["Y", 0.3186, 0.7049, 0.7069], ["Ca", 0.5866, 0.6385, 0.8208], ["Ca", 0.9977, 0.9944, 0.7598], ["O", 0.4612, 0.6415, 0.7415], ["O", 0.0437, 0.2542, 0.8575], ["Y", 0.8766, 0.8409, 0.9361], ["O", 0.3176, 0.2278, 0.8613], ["O", 0.6832, 0.8174, 0.9576], ["O", 0.8509, 0.3067, 0.9091], ["O", 0.4258, 0.4244, 0.9621], ["O", 0.4193, 0.6314, 0.6773], ["Ca", 0.3275, 0.027, 0.6478], ["O", 0.0377, 0.9959, 0.8334], ["O", 0.3478, 0.6766, 0.964], ["O", 0.3291, 0.9143, 0.8573], ["O", 0.1039, 0.5652, 0.7189], ["O", 0.5316, 0.4058, 0.7797], ["Y", 0.7653, 0.5977, 0.7724], ["O", 0.7259, 0.0417, 0.8463], ["Y", 0.5722, 0.6232, 0.7048], ["O", 0.1083, 0.6047, 0.9149], ["O", 0.1763, 0.4826, 0.7802], ["O", 0.9392, 0.5699, 0.6698], ["O", 0.4154, 0.8707, 0.736], ["Y", 0.5041, 0.8394, 0.9385], ["Y", 0.8415, 0.0092, 0.6976], ["Y", 0.7871, 0.6383, 0.8654], ["O", 0.6064, 0.1048, 0.7787], ["Y", 0.1198, 0.6865, 0.6405], ["Ca", 0.5299, 0.025, 0.8239], ["Ca", 0.0582, 0.176, 0.6422], ["O", 0.6851, 0.3073, 0.6172], ["O", 0.7286, 0.5794, 0.7273], ["O", 0.479, 0.9911, 0.9627], ["Y", 0.0908, 0.305, 0.8142], ["O", 0.2117, 0.558, 0.8513], ["O", 0.3938, 0.6597, 0.9042], ["Y", 0.2217, 0.5136, 0.9362], ["Y", 0.819, 0.2517, 0.7738], ["O", 0.6473, 0.8363, 0.6178], ["O", 0.2631, 0.1842, 0.6649], ["Ca", 0.3881, 0.4302, 0.6508], ["O", 0.1803, 0.8726, 0.6179], ["O", 0.7032, 0.3829, 0.9607], ["O", 0.7992, 0.636, 0.9109], ["O", 0.763, 0.2907, 0.7295], ["Y", 0.5857, 0.0585, 0.7187], ["Y", 0.088, 0.0982, 0.8755], ["Ca", 0.4688, 0.8064, 0.6455], ["Y", 0.3567, 0.4247, 0.7614], ["O", 0.1369, 0.3039, 0.9609], ["O", 0.4401, 0.1461, 0.7187], ["O", 0.705, 0.2983, 0.6751], ["O", 0.6023, 0.2299, 0.8545], ["O", 0.2782, 0.6543, 0.619], ["O", 0.3695, 0.0994, 0.8117], ["Y", 0.9205, 0.3909, 0.6963], ["Y", 0.824, 0.2474, 0.8621], ["O", 0.7406, 0.5431, 0.8221], ["O", 0.5022, 0.012, 0.6219], ["O", 0.8755, 0.1805, 0.6178], ["O", 0.7413, 0.7932, 0.8526], ["O", 0.1948, 0.0353, 0.9059], ["Y", 0.1815, 0.914, 0.8271], ["Y", 0.4123, 0.1068, 0.8856], ["O", 0.8974, 0.6889, 0.9629], ["O", 0.5901, 0.4778, 0.6752], ["O", 0.796, 0.1396, 0.962], ["O", 0.9923, 0.7684, 0.7542], ["Ca", 0.6329, 0.1783, 0.9373], ["O", 0.5457, 0.995, 0.9051], ["Y", 0.2576, 0.2001, 0.9383], ["O", 0.7562, 0.7907, 0.7867], ["Ca", 0.9366, 0.7496, 0.7079], ["O", 0.3462, 0.4507, 0.8191], ["O", 0.1691, 0.7361, 0.8023], ["O", 0.9351, 0.1331, 0.7885], ["Ca", 0.6484, 0.889, 0.8801], ["O", 0.969, 0.9701, 0.6195], ["Ca", 0.5909, 0.4683, 0.9325], ["Y", 0.7088, 0.1497, 0.6444], ["Y", 0.2041, 0.7082, 0.8782], ["O", 0.9032, 0.3304, 0.82], ["O", 0.8747, 0.6563, 0.6179], ["Ca", 0.9515, 0.5489, 0.8209], ["O", 0.5429, 0.5051, 0.8631], ["O", 0.2263, 0.1887, 0.7572], ["O", 0.0309, 0.4822, 0.9636], ["O", 0.4126, 0.3907, 0.7187], ["Ca", 0.5816, 0.8504, 0.7651], ["Y", 0.9477, 0.1977, 0.9312], ["Y", 0.8302, 0.9538, 0.8199], ["O", 0.2766, 0.8147, 0.6704], ["Ca", 0.4239, 0.1545, 0.7684], ["O", 0.7789, 0.7955, 0.6809], ["Y", 0.4985, 0.3261, 0.8303], ["Y", 0.6082, 0.3629, 0.7104], ["O", 0.9362, 0.2178, 0.6778], ["Y", 0.9085, 0.5241, 0.9348], ["O", 0.7496, 0.0103, 0.7356], ["O", 0.8844, 0.005, 0.9054], ["O", 0.0404, 0.0177, 0.9603], ["O", 0.1935, 0.3125, 0.9084]]}, "structure_after_r2scan": {"lattice_angstrom": [[9.567, 5.524, 0.0], [-9.567, 5.524, 0.0], [0.0, 0.0, 48.336]], "sites_fractional": [["Ga", 0.0002, 0.4997, 0.5726], ["Ga", 0.1671, 0.8438, 0.5809], ["Ga", 0.9907, 0.9933, 0.5824], ["Ga", 0.1766, 0.3404, 0.5824], ["Ga", 0.3244, 0.6654, 0.583], ["Ga", 0.3318, 0.1703, 0.5737], ["Ga", 0.5109, 0.51, 0.5838], ["Ga", 0.6602, 0.838, 0.5803], ["Ga", 0.5003, 0.0027, 0.5837], ["Ga", 0.6666, 0.3265, 0.5806], ["Ga", 0.8402, 0.6662, 0.5804], ["Ga", 0.8382, 0.1679, 0.5813], ["N", 0.1633, 0.6727, 0.5667], ["N", 0.3374, 0.0051, 0.5671], ["N", 0.1607, 0.1638, 0.5677], ["N", 0.3419, 0.5076, 0.5684], ["N", 0.4903, 0.8332, 0.5681], ["N", 0.5024, 0.3375, 0.568], ["N", 0.6743, 0.6738, 0.5679], ["N", 0.8312, 0.0004, 0.5668], ["N", 0.6679, 0.1625, 0.5672], ["N", 0.8303, 0.496, 0.5663], ["N", 0.0002, 0.8354, 0.5666], ["N", 0.0074, 0.336, 0.567], ["Ga", 0.1687, 0.6695, 0.5262], ["Ga", 0.3348, 0.9992, 0.5265], ["Ga", 0.1633, 0.1656, 0.5268], ["Ga", 0.3355, 0.5019, 0.5281], ["Ga", 0.4985, 0.8335, 0.5278], ["Ga", 0.502, 0.3363, 0.5267], ["Ga", 0.6676, 0.6682, 0.5276], ["Ga", 0.8328, 0.9995, 0.5271], ["Ga", 0.6665, 0.1648, 0.5274], ["Ga", 0.8313, 0.4999, 0.5258], ["Ga", 0.9998, 0.834, 0.5269], ["Ga", 0.0008, 0.3312, 0.5263], ["N", 0.0, 0.5, 0.5135], ["N", 0.1667, 0.8333, 0.5135], ["N", 0.0, 0.0, 0.5135], ["N", 0.1667, 0.3333, 0.5135], ["N", 0.3333, 0.6667, 0.5135], ["N", 0.3333, 0.1667, 0.5135], ["N", 0.5, 0.5, 0.5135], ["N", 0.6667, 0.8333, 0.5135], ["N", 0.5, 0.0, 0.5135], ["N", 0.6667, 0.3333, 0.5135], ["N", 0.8333, 0.6667, 0.5135], ["N", 0.8333, 0.1667, 0.5135], ["Ga", 0.0, 0.5, 0.473], ["Ga", 0.1667, 0.8333, 0.473], ["Ga", 0.0, 0.0, 0.473], ["Ga", 0.1667, 0.3333, 0.473], ["Ga", 0.3333, 0.6667, 0.473], ["Ga", 0.3333, 0.1667, 0.473], ["Ga", 0.5, 0.5, 0.473], ["Ga", 0.6667, 0.8333, 0.473], ["Ga", 0.5, 0.0, 0.473], ["Ga", 0.6667, 0.3333, 0.473], ["Ga", 0.8333, 0.6667, 0.473], ["Ga", 0.8333, 0.1667, 0.473], ["N", 0.1667, 0.6667, 0.4598], ["N", 0.3333, 1.0, 0.4598], ["N", 0.1667, 0.1667, 0.4598], ["N", 0.3333, 0.5, 0.4598], ["N", 0.5, 0.8333, 0.4598], ["N", 0.5, 0.3333, 0.4598], ["N", 0.6667, 0.6667, 0.4598], ["N", 0.8333, 1.0, 0.4598], ["N", 0.6667, 0.1667, 0.4598], ["N", 0.8333, 0.5, 0.4598], ["N", 0.0, 0.8333, 0.4598], ["N", 1.0, 0.3333, 0.4598], ["Ga", 0.1667, 0.6667, 0.4193], ["Ga", 0.3333, 1.0, 0.4193], ["Ga", 0.1667, 0.1667, 0.4193], ["Ga", 0.3333, 0.5, 0.4193], ["Ga", 0.5, 0.8333, 0.4193], ["Ga", 0.5, 0.3333, 0.4193], ["Ga", 0.6667, 0.6667, 0.4193], ["Ga", 0.8333, 1.0, 0.4193], ["Ga", 0.6667, 0.1667, 0.4193], ["Ga", 0.8333, 0.5, 0.4193], ["Ga", 0.0, 0.8333, 0.4193], ["Ga", 1.0, 0.3333, 0.4193], ["N", 0.0, 0.5, 0.406], ["N", 0.1667, 0.8333, 0.406], ["N", 0.0, 0.0, 0.406], ["N", 0.1667, 0.3333, 0.406], ["N", 0.3333, 0.6667, 0.406], ["N", 0.3333, 0.1667, 0.406], ["N", 0.5, 0.5, 0.406], ["N", 0.6667, 0.8333, 0.406], ["N", 0.5, 0.0, 0.406], ["N", 0.6667, 0.3333, 0.406], ["N", 0.8333, 0.6667, 0.406], ["N", 0.8333, 0.1667, 0.406], ["Ga", 0.0, 0.5, 0.3655], ["Ga", 0.1667, 0.8333, 0.3655], ["Ga", 0.0, 0.0, 0.3655], ["Ga", 0.1667, 0.3333, 0.3655], ["Ga", 0.3333, 0.6667, 0.3655], ["Ga", 0.3333, 0.1667, 0.3655], ["Ga", 0.5, 0.5, 0.3655], ["Ga", 0.6667, 0.8333, 0.3655], ["Ga", 0.5, 0.0, 0.3655], ["Ga", 0.6667, 0.3333, 0.3655], ["Ga", 0.8333, 0.6667, 0.3655], ["Ga", 0.8333, 0.1667, 0.3655], ["N", 0.1667, 0.6667, 0.3523], ["N", 0.3333, 1.0, 0.3523], ["N", 0.1667, 0.1667, 0.3523], ["N", 0.3333, 0.5, 0.3523], ["N", 0.5, 0.8333, 0.3523], ["N", 0.5, 0.3333, 0.3523], ["N", 0.6667, 0.6667, 0.3523], ["N", 0.8333, 1.0, 0.3523], ["N", 0.6667, 0.1667, 0.3523], ["N", 0.8333, 0.5, 0.3523], ["N", 0.0, 0.8333, 0.3523], ["N", 1.0, 0.3333, 0.3523], ["H", 0.3333, 1.0, 0.3312], ["H", 0.1667, 0.1667, 0.3312], ["H", 0.3333, 0.5, 0.3312], ["H", 0.5, 0.8333, 0.3312], ["H", 0.6667, 0.6667, 0.3312], ["H", 0.6667, 0.1667, 0.3312], ["H", 0.8333, 0.5, 0.3312], ["H", 0.0, 0.8333, 0.3312], ["H", 1.0, 0.3333, 0.3312], ["Ga", 0.9993, 0.4926, 0.9997], ["Ga", 0.1621, 0.8299, 0.0064], ["Ga", 0.004, 0.0028, 0.9981], ["Ga", 0.1599, 0.3312, 0.9982], ["Ga", 0.3352, 0.6674, 0.0014], ["Ga", 0.3369, 0.1696, 0.0077], ["Ga", 0.4844, 0.4868, 0.9978], ["Ga", 0.6691, 0.8282, 0.9967], ["Ga", 0.501, 0.9986, 0.9995], ["Ga", 0.6729, 0.3402, 0.9978], ["Ga", 0.8369, 0.6639, 0.9988], ["Ga", 0.8265, 0.1617, 0.9985], ["N", 0.1657, 0.6652, 0.0137], ["N", 0.3314, 0.9978, 0.0138], ["N", 0.1681, 0.1682, 0.0132], ["N", 0.3262, 0.496, 0.0135], ["N", 0.506, 0.8337, 0.013], ["N", 0.5051, 0.334, 0.0139], ["N", 0.6617, 0.6571, 0.0107], ["N", 0.8338, 0.9958, 0.0118], ["N", 0.6634, 0.1688, 0.0128], ["N", 0.8377, 0.5008, 0.0135], ["N", 0.9989, 0.8359, 0.0139], ["N", 0.9943, 0.3252, 0.0137], ["Ga", 0.1661, 0.6643, 0.0543], ["Ga", 0.3347, 0.9994, 0.0551], ["Ga", 0.1643, 0.1672, 0.054], ["Ga", 0.3323, 0.4986, 0.0533], ["Ga", 0.5022, 0.8336, 0.0532], ["Ga", 0.504, 0.3365, 0.0542], ["Ga", 0.6656, 0.6656, 0.052], ["Ga", 0.8325, 0.9993, 0.0524], ["Ga", 0.6672, 0.1682, 0.0529], ["Ga", 0.834, 0.5, 0.0533], ["Ga", 0.9977, 0.8337, 0.0542], ["Ga", 0.9988, 0.3316, 0.0533], ["N", 0.0, 0.5, 0.067], ["N", 0.1667, 0.8333, 0.067], ["N", 0.0, 0.0, 0.067], ["N", 0.1667, 0.3333, 0.067], ["N", 0.3333, 0.6667, 0.067], ["N", 0.3333, 0.1667, 0.067], ["N", 0.5, 0.5, 0.067], ["N", 0.6667, 0.8333, 0.067], ["N", 0.5, 0.0, 0.067], ["N", 0.6667, 0.3333, 0.067], ["N", 0.8333, 0.6667, 0.067], ["N", 0.8333, 0.1667, 0.067], ["Ga", 0.0, 0.5, 0.1075], ["Ga", 0.1667, 0.8333, 0.1075], ["Ga", 0.0, 0.0, 0.1075], ["Ga", 0.1667, 0.3333, 0.1075], ["Ga", 0.3333, 0.6667, 0.1075], ["Ga", 0.3333, 0.1667, 0.1075], ["Ga", 0.5, 0.5, 0.1075], ["Ga", 0.6667, 0.8333, 0.1075], ["Ga", 0.5, 0.0, 0.1075], ["Ga", 0.6667, 0.3333, 0.1075], ["Ga", 0.8333, 0.6667, 0.1075], ["Ga", 0.8333, 0.1667, 0.1075], ["N", 0.1667, 0.6667, 0.1207], ["N", 0.3333, 1.0, 0.1207], ["N", 0.1667, 0.1667, 0.1207], ["N", 0.3333, 0.5, 0.1207], ["N", 0.5, 0.8333, 0.1207], ["N", 0.5, 0.3333, 0.1207], ["N", 0.6667, 0.6667, 0.1207], ["N", 0.8333, 1.0, 0.1207], ["N", 0.6667, 0.1667, 0.1207], ["N", 0.8333, 0.5, 0.1207], ["N", 0.0, 0.8333, 0.1207], ["N", 1.0, 0.3333, 0.1207], ["Ga", 0.1667, 0.6667, 0.1612], ["Ga", 0.3333, 1.0, 0.1612], ["Ga", 0.1667, 0.1667, 0.1612], ["Ga", 0.3333, 0.5, 0.1612], ["Ga", 0.5, 0.8333, 0.1612], ["Ga", 0.5, 0.3333, 0.1612], ["Ga", 0.6667, 0.6667, 0.1612], ["Ga", 0.8333, 1.0, 0.1612], ["Ga", 0.6667, 0.1667, 0.1612], ["Ga", 0.8333, 0.5, 0.1612], ["Ga", 0.0, 0.8333, 0.1612], ["Ga", 1.0, 0.3333, 0.1612], ["N", 0.0, 0.5, 0.1744], ["N", 0.1667, 0.8333, 0.1744], ["N", 0.0, 0.0, 0.1744], ["N", 0.1667, 0.3333, 0.1744], ["N", 0.3333, 0.6667, 0.1744], ["N", 0.3333, 0.1667, 0.1744], ["N", 0.5, 0.5, 0.1744], ["N", 0.6667, 0.8333, 0.1744], ["N", 0.5, 0.0, 0.1744], ["N", 0.6667, 0.3333, 0.1744], ["N", 0.8333, 0.6667, 0.1744], ["N", 0.8333, 0.1667, 0.1744], ["Ga", 0.0, 0.5, 0.2149], ["Ga", 0.1667, 0.8333, 0.2149], ["Ga", 0.0, 0.0, 0.2149], ["Ga", 0.1667, 0.3333, 0.2149], ["Ga", 0.3333, 0.6667, 0.2149], ["Ga", 0.3333, 0.1667, 0.2149], ["Ga", 0.5, 0.5, 0.2149], ["Ga", 0.6667, 0.8333, 0.2149], ["Ga", 0.5, 0.0, 0.2149], ["Ga", 0.6667, 0.3333, 0.2149], ["Ga", 0.8333, 0.6667, 0.2149], ["Ga", 0.8333, 0.1667, 0.2149], ["N", 0.1667, 0.6667, 0.2282], ["N", 0.3333, 1.0, 0.2282], ["N", 0.1667, 0.1667, 0.2282], ["N", 0.3333, 0.5, 0.2282], ["N", 0.5, 0.8333, 0.2282], ["N", 0.5, 0.3333, 0.2282], ["N", 0.6667, 0.6667, 0.2282], ["N", 0.8333, 1.0, 0.2282], ["N", 0.6667, 0.1667, 0.2282], ["N", 0.8333, 0.5, 0.2282], ["N", 0.0, 0.8333, 0.2282], ["N", 1.0, 0.3333, 0.2282], ["H", 0.3333, 1.0, 0.2493], ["H", 0.1667, 0.1667, 0.2493], ["H", 0.3333, 0.5, 0.2493], ["H", 0.5, 0.8333, 0.2493], ["H", 0.6667, 0.6667, 0.2493], ["H", 0.6667, 0.1667, 0.2493], ["H", 0.8333, 0.5, 0.2493], ["H", 0.0, 0.8333, 0.2493], ["H", 1.0, 0.3333, 0.2493], ["O", 0.4916, 0.8039, 0.8105], ["Y", 0.775, 0.7809, 0.6358], ["Y", 0.2787, 0.6418, 0.8112], ["Y", 0.069, 0.6421, 0.7604], ["Y", 0.2381, 0.1675, 0.7106], ["O", 0.2109, 0.3375, 0.6183], ["O", 0.0072, 0.9984, 0.7121], ["O", 0.4496, 0.2386, 0.9217], ["Y", 0.308, 0.4511, 0.8714], ["O", 0.6129, 0.9879, 0.6789], ["O", 0.5647, 0.5288, 0.6202], ["Y", 0.7173, 0.4718, 0.6457], ["O", 0.9936, 0.7, 0.8568], ["O", 0.8677, 0.4925, 0.775], ["Y", 0.3008, 0.7039, 0.7071], ["Ca", 0.5669, 0.6456, 0.8208], ["Ca", 0.9735, 0.9964, 0.7587], ["O", 0.4414, 0.638, 0.7421], ["O", 0.0191, 0.2548, 0.8576], ["Y", 0.8683, 0.8417, 0.9357], ["O", 0.3004, 0.2329, 0.8614], ["O", 0.6751, 0.8153, 0.9578], ["O", 0.8325, 0.3073, 0.9089], ["O", 0.4126, 0.4073, 0.964], ["O", 0.4007, 0.6287, 0.6775], ["Ca", 0.3191, 0.0275, 0.6489], ["O", 0.0222, 0.002, 0.833], ["O", 0.3378, 0.6695, 0.9641], ["O", 0.3053, 0.9173, 0.857], ["O", 0.0853, 0.5671, 0.7191], ["O", 0.512, 0.4045, 0.7794], ["Y", 0.744, 0.6011, 0.7723], ["O", 0.7083, 0.0462, 0.8457], ["Y", 0.5528, 0.62, 0.7053], ["O", 0.0967, 0.6097, 0.9149], ["O", 0.1461, 0.4823, 0.7804], ["O", 0.9255, 0.5719, 0.6701], ["O", 0.3981, 0.8687, 0.7361], ["Y", 0.493, 0.8316, 0.9382], ["Y", 0.8219, 0.0063, 0.6965], ["Y", 0.7636, 0.6377, 0.8652], ["O", 0.591, 0.1066, 0.7775], ["Y", 0.1061, 0.6872, 0.6406], ["Ca", 0.512, 0.0258, 0.8233], ["Ca", 0.047, 0.173, 0.6426], ["O", 0.6794, 0.3103, 0.6174], ["O", 0.7102, 0.5788, 0.7271], ["O", 0.4709, 0.9841, 0.963], ["Y", 0.072, 0.3085, 0.8143], ["O", 0.2015, 0.5662, 0.8518], ["O", 0.3826, 0.6389, 0.9059], ["Y", 0.2048, 0.5121, 0.9359], ["Y", 0.8038, 0.2589, 0.7742], ["O", 0.6369, 0.8371, 0.6179], ["O", 0.252, 0.1829, 0.6652], ["Ca", 0.3768, 0.4303, 0.6511], ["O", 0.1756, 0.8759, 0.6179], ["O", 0.6902, 0.3799, 0.9605], ["O", 0.781, 0.6345, 0.9109], ["O", 0.7485, 0.2895, 0.7294], ["Y", 0.5707, 0.0575, 0.7198], ["Y", 0.0724, 0.1045, 0.875], ["Ca", 0.457, 0.807, 0.646], ["Y", 0.3364, 0.4231, 0.7619], ["O", 0.1247, 0.3025, 0.9609], ["O", 0.4246, 0.146, 0.719], ["O", 0.6915, 0.3, 0.6751], ["O", 0.5827, 0.2327, 0.8545], ["O", 0.2669, 0.6549, 0.6189], ["O", 0.3537, 0.1033, 0.8115], ["Y", 0.9055, 0.3915, 0.6964], ["Y", 0.8045, 0.2519, 0.8615], ["O", 0.7188, 0.547, 0.8217], ["O", 0.4949, 0.0135, 0.6219], ["O", 0.8677, 0.1825, 0.6181], ["O", 0.7268, 0.7984, 0.8523], ["O", 0.1748, 0.0347, 0.9052], ["Y", 0.1647, 0.9205, 0.8258], ["Y", 0.3919, 0.1104, 0.8845], ["O", 0.889, 0.6894, 0.9627], ["O", 0.5763, 0.4786, 0.6753], ["O", 0.7865, 0.1386, 0.9618], ["O", 0.9694, 0.7702, 0.7541], ["Ca", 0.6154, 0.1723, 0.9367], ["O", 0.5293, 0.9861, 0.9054], ["Y", 0.24, 0.1966, 0.938], ["O", 0.7372, 0.7954, 0.7868], ["Ca", 0.9178, 0.7492, 0.7076], ["O", 0.3277, 0.4549, 0.8168], ["O", 0.1474, 0.7383, 0.8022], ["O", 0.9169, 0.1382, 0.7883], ["Ca", 0.6473, 0.9014, 0.8804], ["O", 0.9552, 0.9658, 0.6197], ["Ca", 0.5727, 0.4632, 0.9325], ["Y", 0.7003, 0.1521, 0.6448], ["Y", 0.1769, 0.7118, 0.8771], ["O", 0.8842, 0.336, 0.82], ["O", 0.8698, 0.6553, 0.6181], ["Ca", 0.928, 0.5522, 0.8201], ["O", 0.5244, 0.5093, 0.8624], ["O", 0.2071, 0.1881, 0.7568], ["O", 0.0146, 0.4787, 0.9629], ["O", 0.3961, 0.3899, 0.7186], ["Ca", 0.5637, 0.8474, 0.7651], ["Y", 0.9337, 0.2024, 0.9301], ["Y", 0.8146, 0.9596, 0.8195], ["O", 0.2615, 0.8136, 0.6706], ["Ca", 0.4095, 0.16, 0.7683], ["O", 0.7605, 0.793, 0.6804], ["Y", 0.4798, 0.3316, 0.8299], ["Y", 0.5925, 0.3623, 0.7104], ["O", 0.9173, 0.2173, 0.6772], ["Y", 0.8934, 0.5239, 0.9342], ["O", 0.7313, 0.9983, 0.7348], ["O", 0.8702, 0.0073, 0.9059], ["O", 0.036, 0.0133, 0.9606], ["O", 0.1733, 0.3096, 0.9082]]}, "definitions": "The barrier for holes is the channel's valence edge less the insulator's, and that for electrons is the insulator's conduction edge less the channel's. By our own rule, the glass's valence edge passes over one filled level for every 20 anions, which in oxides usually puts it 0.2 to 0.7 eV under the highest, and with nitrogen can put it further. Its conduction edge passes over up to as many empty levels that are spread over fewer than ten atoms.", "run_times": ["r²SCAN and HSE06 on the channel's crystal (4 atoms): 11 s on 16 vCPUs (Intel Xeon).", "melt, quench and vibrations of the glass with PET-MAD, 6 runs (101 atoms): 851 to 2,012 s each on 4 vCPUs (AMD EPYC, Intel Xeon).", "r²SCAN relaxation of the glass in the DFT code, 6 runs (101 atoms): 153 to 250 s each on 16 vCPUs (AMD EPYC, Intel Xeon).", "levels of the glass in the DFT code, once with HSE06 and twice with dielectric-dependent PBE0, 6 runs (101 atoms): 224 to 438 s each on 16 vCPUs (AMD EPYC, Intel Xeon).", "melt and quench of the insulator on the channel with PET-MAD, 10 runs (285 atoms): 1,092 to 7,835 s each on 16 vCPUs (AMD EPYC, Intel Xeon).", "r²SCAN relaxation of the stack in the DFT code, 10 runs (375 atoms): 367 to 908 s each on 16 vCPUs (AMD EPYC, Intel Xeon)."]}